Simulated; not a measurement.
{"formula": "Ba3U4N9", "space_group": "R-3m", "property": "relaxed structure and formation energy", "method": {"name": "r²SCAN", "program": "dft", "known_error": "On compounds of Pa to Cm in our tests, with or without rVV10, it missed over 50 measured formation enthalpies by 0.07 to 0.08 eV per atom and 147 volumes by 2.2% on average. Its competing phases and elements may have used any of our builds. Put on one zero, their energies agreed within 0.13 meV per atom in nine of ten, but about one magnetic run in fifty ended in another state."}, "notes": ["A learned potential took the relaxation's first steps, and DFT finished it. No distortion of lower symmetry was looked for, except any that an order of spins or orbitals brings, so the crystal may be unstable against one.", "The values with spin–orbit coupling rest on a further run, with no atom moved and the spins started along c. All the others leave it out. With Pa to Cm we haven't tested the coupling's effect on the formation energy against measurement, and it can differ much between functionals and between programs.", "The hull is built from a list of measured and predicted phases of these elements, in the same method. Most of those were relaxed by a learned potential and then loosely by DFT, which in a few left the potential's cell as it was.", "In our tests the cohesive energies of Th to Cm missed by up to 1 eV per atom.", "A label such as Ba1 counts that element's sites, in the structure's order.", "The formation energy is relative to bcc Ba, α-U and N₂ molecules.", "Our list of phases has no other structure of this formula, so none was compared.", "A partly filled 5f shell has several states in r²SCAN, and a calculation can end in one that is up to 0.1 eV per atom above the lowest, with another gap and another ranking of the magnetic orders. In our tests, r²SCAN's volumes for metals with moments on uranium ran from 4% too small to 7% too large. In our tests against measurement, r²SCAN bound U₂N₃ too strongly, by 0.12 to 0.15 eV per atom, though it had UN's formation energy right.", "The moments on uranium are the spins alone, without the orbital moment, which opposes the spin and is usually as large or larger. The real moments on uranium, and their order, may be quite different, and in many such metals they vanish.", "Uranium has no stable isotope, so this crystal is radioactive.", "r²SCAN can give a metal moments that are too large, or that the real one lacks, and can choose the wrong order."], "caution": "Some of these results are doubtful; see the notes after them.", "values": {"formation_energy_eV_per_atom": -1.466, "energy_above_hull_meV_per_atom": 0, "cohesive_energy_eV_per_atom": 5.91, "band_gap_eV": 0.0, "states_at_fermi_level_per_eV_per_atom": 0.17, "unenhanced_sommerfeld_coefficient_mJ_per_K2_per_mol_of_atoms": 0.39, "density_g_per_cm3": 8.97, "volume_Å3_per_atom": 17.23, "magnetic_order": "ferromagnetic", "kind_of_order_is_decided_in_this_method": false, "net_moment_μB_per_formula_unit": 3.0, "formation_energy_with_spin_orbit_eV_per_atom": -1.506, "band_gap_with_spin_orbit_eV": 0.0, "states_at_fermi_level_with_spin_orbit_per_eV_per_atom": 0.27, "dimensions_of_bonding": 3, "is_polar": false, "nearest_neighbours_Å": {"U–N": 2.18, "Ba–N": 2.86}, "neighbours": {"Ba1": "12 N (6 at 3.08 and 6 at 3.36 Å) [BaN₁₂ cuboctahedron]", "Ba2": "9 N (3 at 2.86 and 6 at 3.12 Å)", "U1": "6 N (3 at 2.22 and 3 at 2.39 Å) and 4 U (1 at 3.25 and 3 at 3.60 Å) [UN₆ trigonal prism]", "U2": "6 N (3 at 2.18 and 3 at 2.23 Å) and 1 U at 3.25 Å [UN₆ octahedron, angles 79 to 95°]", "N1": "2 U at 2.18 Å (180° apart) and 4 Ba (2 at 2.86 and 2 at 3.08 Å)", "N2": "3 U (1 at 2.22, 1 at 2.23 and 1 at 2.39 Å) and 3 Ba (2 at 3.12 and 1 at 3.36 Å)"}, "shortest_distances_of_other_pairs_Å": {"Ba–U": 3.51, "Ba–Ba": 3.92}, "lowest_mixture_of_other_formulas": [{"formula": "BaU2N4", "space_group": "Fd-3m", "share_of_atoms": 0.802, "formation_energy_eV_per_atom": -1.552, "structure_is_by_analogy": true}, {"formula": "Ba3UN4", "space_group": "Pmn2_1", "share_of_atoms": 0.167, "formation_energy_eV_per_atom": -1.103, "structure_is_by_analogy": true}, {"formula": "BaN2", "space_group": "C2/c", "share_of_atoms": 0.031, "formation_energy_eV_per_atom": -0.68, "structure_is_from": "the Materials Project"}], "energy_above_that_mixture_meV_per_atom": -17}, "structure": {"cell": {"a": 6.151, "c": 25.243}, "sites": [["Ba", "3a", 0, 0, 0], ["Ba", "6c", 0, 0, 0.4224], ["U", "6c", 0, 0, 0.1549], ["U", "6c", 0, 0, 0.2835], ["N", "9e", 0.5, 0, 0], ["N", "18h", 0.1546, 0.8454, 0.7763]], "relaxed_in": "r²SCAN", "before_relaxation": {"source": "a calculated one from the Alexandria database", "space_group": "R-3m", "cell": {"a": 6.169, "c": 25.367}, "sites": [["Ba", "3a", 0, 0, 0], ["Ba", "6c", 0, 0, 0.4228], ["U", "6c", 0, 0, 0.1561], ["U", "6c", 0, 0, 0.2834], ["N", "9e", 0.5, 0, 0], ["N", "18h", 0.155, 0.845, 0.7774]]}}, "notes_on_the_results": {"notes": ["The states at the Fermi level are averaged over about 0.1 eV. Its bands overlap so little that this average may be what gives it most of them, so they and the Sommerfeld coefficient are only rough.", "Through its 12 N, Ba1 shares faces with 6 Ba and 8 U, and corners with 6 Ba and 6 U. Through its 9 N, Ba2 shares faces with 3 Ba and 4 U, edges with 6 U, and corners with 9 Ba. Through its 6 N, U1 shares faces with 1 Ba and 1 U, edges with 6 Ba and 3 U, and corners with 3 Ba and 3 U (U–N–U 169°). Through its 6 N, U2 shares faces with 7 Ba and 1 U, and corners with 6 U (U–N–U 169 to 180°).", "The relaxed crystal is itself among the listed phases, one from Alexandria.", "The magnetic order is undecided, since the lowest states are too close to rank with confidence.", "Any gap is under 0.05 eV, as the valence and conduction bands touch or nearly do. They are at most 0.01 eV apart. DFT can miss strong correlation in the 5f bands of uranium, so the real states at the Fermi level may be quite different.", "With spin–orbit coupling it has no gap, as the valence and conduction bands, of both spins together, touch. Without it there is none, as they touch.", "Its bands, in r²SCAN, touch or overlap only slightly, and that functional can close a real gap."]}, "run_times": {"relaxation_and_ground_state": ["The learned potential PET-OMat, first guess at the structure, which DFT may not use (16 atoms): 7 s on 4 vCPUs (AMD EPYC).", "r²SCAN single point, 2 runs (16 atoms): 20 s (196 k-points, light settings) and 30 s (49 k-points, spin-polarised) on 4 vCPUs (Intel Xeon).", "r²SCAN single point, 13 runs (spin-polarised): from 16 s (16 atoms, 200 k-points, light settings) to 2.4 min (64 atoms, 64 k-points, light settings) on 16 vCPUs (Intel Xeon), summing to 11 min.", "r²SCAN relaxation, 2 runs (16 atoms, spin-polarised): 2.5 min (196 k-points, 8 steps) and 7.9 min (108 k-points, 15 steps) on 16 vCPUs (Intel Xeon).", "r²SCAN single point with band energies, 5 runs (16 atoms, 320 k-points, spin-polarised): from 25 s (bands at 6 k-points) to 69 s (bands at 309 k-points) on 16 vCPUs (Intel Xeon), summing to 3.2 min.", "r²SCAN single point with density of states (16 atoms, 108 k-points, 864-point k-mesh for the density of states, spin-polarised): 46 s on 16 vCPUs (Intel Xeon).", "r²SCAN+SOC single point with density of states (16 atoms, 108 k-points, 864-point k-mesh for the density of states): 8.9 min on 16 vCPUs (Intel Xeon).", "r²SCAN+SOC single point with band energies (16 atoms, 108 k-points, bands at 15 k-points): 49 s on 16 vCPUs (Intel Xeon).", "Together these used 9.4 vCPU-hours."]}}